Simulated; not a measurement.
{"formula": "Ca3SiN3F", "space_group": "C2/c", "property": "band gap under pressure", "method": {"name": "r²SCAN, from cells of slightly less and more volume with the shape and atoms relaxed, at 0 K", "program": "dft", "known_error": "In our tests of r²SCAN on nine mostly stiff crystals without moments, the gap's dE/d ln V was on average 1.0 eV from the measured one and its dE/dP 7 meV per GPa, though a soft crystal's error per GPa can be many times that."}, "notes": ["The remaining notes are on the crystal's structure and ground state.", "The gap in r²SCAN is typically 20 to 30% too narrow, by our tests."], "structure": {"cell": {"a": 5.193, "b": 10.361, "c": 16.271, "beta": 91.38}, "sites": [["Ca", "8f", 0.2343, 0.0131, 0.312], ["Ca", "8f", 0.2355, 0.311, 0.8725], ["Ca", "8f", 0.2433, 0.3954, 0.4757], ["Si", "8f", 0.2357, 0.305, 0.3107], ["N", "4e", 0, 0.23, 0.25], ["N", "4e", 0, 0.7963, 0.25], ["N", "8f", 0.1957, 0.4681, 0.3362], ["N", "8f", 0.2374, 0.293, 0.6023], ["F", "8f", 0.2342, 0.1055, 0.9735]], "relaxed_in": "r²SCAN", "starting_structure": "a guess, made by putting other elements into another crystal's structure, and relaxing or resizing it with learned potentials"}, "values": {"gap_slope_with_pressure_meV_per_GPa": 44.0, "gap_slope_with_log_volume_eV": -4.22, "least_direct_gap_slope_with_log_volume_eV": -4.92, "hydrostatic_bulk_modulus_GPa": 96.0}, "ground_state": {"method": "r²SCAN", "program": "dft", "energy_above_hull_meV_per_atom": 0, "band_gap_eV": 2.97, "magnetic_order": "none"}, "notes_on_the_results": {"notes": ["With 2% less and more volume (steps of 0.02 in ln V), and the shape and atoms relaxed, the pressure changes by +2.03 and −1.81 GPa, which is a bulk modulus of 96.0 GPa. Each 1% of volume changes a by 0.37%, b by 0.38% and c by 0.25%, and the angles too.", "The r²SCAN gap changes by +86 meV when squeezed and by −83 meV when stretched, so dE/d ln V is −4.22 eV and dE/dP is 44.0 meV per GPa.", "The least direct gap changes by +98 meV when squeezed and by −99 meV when stretched, so its dE/d ln V is −4.92 eV and its dE/dP is 51.2 meV per GPa."]}, "run_times": {"this_property": ["r²SCAN relaxation in a fixed cell, 9 runs (32 atoms, 96 k-points): from 24 s (3 steps) to 46 s (6 steps) on 16 vCPUs (AMD EPYC), summing to 5.2 min.", "r²SCAN single point with band energies, 3 runs (32 atoms, 24 k-points, bands at 35 k-points): 12 to 14 s each on 16 vCPUs (AMD EPYC), summing to 39 s.", "Together these used 94 vCPU-minutes."]}}